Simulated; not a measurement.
{"formula": "Sr4Se3S", "space_group": "R-3m", "property": "lattice thermal conductivity", "of": {"temperature_K": 600}, "method": {"name": "the phonons' Boltzmann equation with three-phonon, four-phonon and isotope scattering, and wave-like tunnelling between branches, on forces from r²SCAN+rVV10", "program": "The DFT code, phono3py 4.13 and FourPhonon 1.3, with our own scripts for the force constants", "known_error": "In our test of r²SCAN near 300 K on 44 crystals that are bonded in three dimensions, it lay typically 13% above single crystals' measured values and 50% above polycrystals', and one in ten was off by a factor of 2."}, "notes": ["Se and S are ordered here on sites with like surroundings, over which a real sample may mix them at random. The conductivity is the ordered model's. Scattering by disorder is left out, so the disordered alloy's may be several times lower, above all where it mixes unlike masses.", "The conductivity is a mean over directions, for the perfect lattice as it is at 0 K, whether or not that survives to this temperature.", "The force constants were fitted to the forces in 108 randomly displaced supercells, with Born charges found by perturbation theory with r²SCAN.", "The strongest bonds set the cubic forces' share, which says little of a loosely held atom.", "The carriers' medians are weighted by the heat that each mode carries, and that of the free path needn't be the product of the other two. These medians follow whichever modes still carry the heat, so more scattering can raise them.", "Branches are counted from the lowest at each wavevector.", "The phonons' mesh has 1,521 wavevectors, and a listed mode's share of the heat is that of all its equivalent wavevectors together. The modes nearest Γ also stand for the longer waves that the mesh misses, so their shares, and those of the lowest frequencies, depend on the mesh. The four-phonon rates are sampled at random, so the lifetime and share of a mode that is scattered mostly that way can be far off.", "Tunnelling between branches is in the conductivity, and is left out of the shares of the heat and of the medians.", "An element's sites are numbered in the order in which the structure lists them.", "Wavevectors q are in the reciprocal axes of the conventional cell.", "The remaining notes are on the crystal's structure and ground state.", "The gap in r²SCAN+rVV10 is typically 20 to 30% too narrow, by our tests."], "structure": {"cell": {"a": 4.373, "c": 42.869}, "sites": [["Sr", "6c", 0, 0, 0.127], ["Sr", "6c", 0, 0, 0.3757], ["Se", "3a", 0, 0, 0], ["Se", "6c", 0, 0, 0.2486], ["S", "3b", 0, 0, 0.5]], "relaxed_in": "r²SCAN+rVV10", "starting_structure": "a calculated one from the Materials Project"}, "values": {"conductivity_W_per_m_K": 4.1, "conductivity_by_axis_W_per_m_K": {"a": 4.2, "b": 4.2, "c": 3.8}, "isotopically_pure_conductivity_W_per_m_K": 4.1, "conductivity_in_100_nm_grains_W_per_m_K": 3.2, "conductivity_by_axis_within_one_100_nm_grain_W_per_m_K": {"a": 3.3, "b": 3.3, "c": 2.9}, "frequency_below_which_heat_is_carried_in_100_nm_grains_cm-1": {"50%": 74, "90%": 120}, "percent_of_heat_by_the_lowest_three_branches_in_100_nm_grains": 49, "lattice_thermal_diffusivity_mm2_per_s": 2.9, "isochoric_heat_capacity_MJ_per_m3_K": 1.39, "heat_carriers": {"median_free_path_nm": 15, "median_speed_km_per_s": 2.2, "median_lifetime_ps": 7.1, "percent_of_heat_capacity_that_carries_half_the_heat": 4.7}, "frequency_below_which_heat_is_carried_cm-1": {"50%": 66, "90%": 115}, "percent_of_heat_by_frequency_cm-1": {"0 to 20": 9, "20 to 40": 16, "40 to 60": 16, "60 to 80": 24, "80 to 100": 18, "100 to 120": 9, "120 to 140": 5, "over 140": 3}, "percent_of_heat_by_branch": {"1": 22, "2": 17, "3": 17, "4": 8, "5": 8, "6": 6, "7 to 24": 22}, "modes_that_carry_the_most_heat": [{"branch": 3, "at": "q = (1/13, 0, 1/3)", "equivalent_wavevectors": 6, "frequency_cm-1": 31, "speed_km_per_s": 4.2, "lifetime_ps": 40, "percent_of_heat": 2.5}, {"branch": 1, "at": "q = (0, 1/13, 2/3)", "equivalent_wavevectors": 6, "frequency_cm-1": 20, "speed_km_per_s": 2.2, "lifetime_ps": 150, "percent_of_heat": 2.0}, {"branch": 2, "at": "q = (0, 1/13, 2/3)", "equivalent_wavevectors": 6, "frequency_cm-1": 20, "speed_km_per_s": 2.2, "lifetime_ps": 140, "percent_of_heat": 1.8}, {"branch": 3, "at": "q = (0, 0, 1/3)", "equivalent_wavevectors": 2, "frequency_cm-1": 11, "speed_km_per_s": 4.3, "lifetime_ps": 220, "percent_of_heat": 1.6}, {"branch": 2, "at": "q = (0, 1/13, 1/3)", "equivalent_wavevectors": 6, "frequency_cm-1": 18, "speed_km_per_s": 2.6, "lifetime_ps": 46, "percent_of_heat": 1.1}, {"branch": 1, "at": "q = (0, 1/13, 1/3)", "equivalent_wavevectors": 6, "frequency_cm-1": 17, "speed_km_per_s": 2.4, "lifetime_ps": 54, "percent_of_heat": 1.1}, {"branch": 1, "at": "q = (1/13, 1/13, 0)", "equivalent_wavevectors": 6, "frequency_cm-1": 27, "speed_km_per_s": 2.3, "lifetime_ps": 83, "percent_of_heat": 1.0}, {"branch": 1, "at": "q = (1/13, 1/13, 1/3)", "equivalent_wavevectors": 12, "frequency_cm-1": 28, "speed_km_per_s": 2.4, "lifetime_ps": 35, "percent_of_heat": 0.9}], "heat_capacity_weighted_anharmonic_linewidth_percent_of_frequency": 2.2, "that_linewidth_without_four_phonon_scattering_percent": 1.1, "cubic_forces_at_classical_thermal_displacements_percent_of_harmonic": 27, "four_phonon_percent_of_heat_carrying_phonons_scattering": 19, "tunnelling_percent_of_conductivity": 6}, "ground_state": {"method": "r²SCAN+rVV10", "program": "dft", "energy_above_hull_meV_per_atom": 4, "magnetic_order": "none"}, "notes_on_the_results": {"notes": ["The conductivity would be 36% higher without four-phonon scattering, and 3% lower in the relaxation-time approximation.", "Our own correction for the longest sound waves, which phono3py's mesh samples poorly, gives 3% of the conductivity.", "The grains' walls are taken to scatter every phonon. The conductivity in grains includes 0.25 W/(m K) of tunnelling, which was calculated again with the walls' scattering added to the modes' widths. The values by axis within one grain include tunnelling.", "Tunnelling isn't calculated again for the mean values without four-phonon scattering and with one isotope of each element, but is held at 0.24 W/(m K).", "By the fitted force constants, the lowest optical mode at Γ is 64 cm⁻¹, moving the atoms mostly perpendicular to c, with 58% of its kinetic energy on Sr (30% on Sr1 and 29% on Sr2) and 42% on Se (42% on Se2); and the lowest mode of the waves that double the cell, at q = (0, 0, 3/2), is 34 cm⁻¹, moving the atoms mostly perpendicular to c, with 54% of its kinetic energy on Sr (46% on Sr2) and 46% on Se (23% on Se1 and 23% on Se2). Under 40 cm⁻¹ the fit can be off by tens of cm⁻¹, and can hide a weak instability. A mode can be low because its atoms are heavy, so these shares needn't show which atom is held most loosely.", "A separate calculation of its harmonic spectrum, by frozen waves, found no imaginary mode at its own wavevectors."]}, "run_times": {"this_property": ["Drawing of randomly displaced supercells: 1 s on 4 vCPUs (Intel Xeon).", "r²SCAN+rVV10 single point, 46 runs: from 14 s (24 atoms, 16 k-points) to 1.9 min (40 atoms, 12 k-points) on 4 vCPUs, summing to 28 min.", "r²SCAN+rVV10 single point, 66 runs: from 5 s (40 atoms, 4 k-points) to 31 s (40 atoms, 24 k-points) on 16 vCPUs, summing to 14 min.", "r²SCAN DFPT permittivity and Born charges with their ground state (8 atoms, 49 k-points, further k-points of its own for the field's response): 29 s on 4 vCPUs (Intel Xeon 6975P-C).", "phono3py and FourPhonon, phonon Boltzmann transport with three-phonon scattering and randomly sampled four-phonon processes, after a fit of force constants to given forces (8 atoms, 1,521 three-phonon q-points): 2.0 min on 16 vCPUs (AMD EPYC).", "Together these used 6.2 vCPU-hours."]}}